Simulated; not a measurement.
{"guest": "Sc", "face": "NbSi₂(10-12)", "about": "Sc in place of Si, from the face inwards. That bears on whether it gathers at the face of a growing film of NbSi2, or is buried in it. The face was cut from the crystal with a = 4.81, c = 6.61 Å, with Si outermost.", "method": "Plane-wave PAW DFT in VASP 6.6.1, with its usual datasets at 450 eV. rev-vdW-DF2 made the structures, from the proposals of the learned potential PET-MAD. RPBE, BEEF-vdW and r²SCAN+rVV10 are single points on those, with all lengths scaled to each one's own lattice. The face is an ideal one, in a small cell with no other defect, and energies are electronic unless they say otherwise. The slab is Nb24Si52, 10.2 Å thick with its lowest 24 atoms held, in a cell of 1.02 nm² by 23.9 Å. Its k-mesh is 2×2 shifted for structures and 4×3 shifted for energies, which are extrapolated from a Gaussian smearing of 0.2 eV, and have a dipole correction. The slab's runs have no spin, and each state was tested for a magnet from one start in rev-vdW-DF2. As the clean slab relaxed, an atom moved by 0.39 Å from the ideal cut. Against rev-vdW-DF2's, lengths are +0.5% in RPBE, +0.0% in BEEF-vdW, -0.4% in r²SCAN+rVV10. The guest is counted from solid Sc, and the atom that it replaces from solid Si, which needn't be in equilibrium with this compound.", "search": "One Si atom was replaced in each of 4 of its planes. At each site, PET-MAD relaxed 32 starts up to 1.5 Å off the site, and DFT the lowest one or two that stayed within 2.4 Å of it and left the other atoms on theirs. Any structure in which whole planes of the film had slid was set aside, even if lower, since these values are for the unfaulted film. The guest may be lower between the atoms, on top of the face, or where a neighbour has filled the site, none of which is sought here, and nor is any barrier.", "known_errors": ["Our check against measurements, mostly quoted ones, had only lone atoms in pure metals, with no halogen and only two on a lattice site. It added the interstitials' zero-point energies. For the deepest H's energy against the enthalpy of solution in the bulk, in 14 cases (H), rev-vdW-DF2 was off by a mean 0.11 eV (24% of their mean size), and by 21% in the changes between them, which met our mark. The first figure is 42% in RPBE, 52% in BEEF-vdW and 23% in r²SCAN+rVV10. For the face's state against the deepest, beside the enthalpy of segregation, in 15 cases (C, S, Si and H), rev-vdW-DF2 was off by a mean 0.29 eV (23% of their mean size), and by 56% in the changes between them, which missed our mark. The first figure is 25% in RPBE, 25% in BEEF-vdW and 30% in r²SCAN+rVV10. Those on a lattice site were off by 0.70 eV (50%) and 0.75 eV (79%), against measurements that we had marked beforehand as weak.", "In random samples, the differences between a case's states and tops moved by a mean 0.01 eV (1% of their mean size) and at most 0.10 eV, in 174 cases, with two more k-points each way in rev-vdW-DF2. Lone atoms' formation energies then moved by a mean 0.01 eV (1% of their mean size) and at most 0.14 eV, in 171 cases. The Bader charges' grid wasn't tested.", "Our DFT code, a second code with its own datasets, differed on the energies between states and tops by a mean 0.02 eV (1% of their mean size) and at most 0.14 eV, in 122 cases, and in r²SCAN+rVV10 by a mean 0.02 eV (1% of their mean size) and at most 0.15 eV, in 122 cases. It didn't repeat the formation energies.", "On lattice sites, a larger slab moved those differences in rev-vdW-DF2 by a mean 0.11 eV (13% of their mean size) and at most 0.53 eV, in 18 cases, and the formation energies by a mean 0.09 eV (5% of their mean size) and at most 0.59 eV, in 20 cases.", "Between the atoms, a larger slab moved those differences in rev-vdW-DF2 by a mean 0.08 eV (4% of their mean size) and at most 0.37 eV, in 9 cases, and the formation energies by a mean 0.05 eV (4% of their mean size) and at most 0.20 eV, in 9 cases.", "With three times the starts, on the same potential, 1 of 119 states and 1 of 15 tops were new or over 0.05 eV lower."], "sites": [{"site_under_the_outermost_atoms_Å": 0.0, "the_guest_lies": "in the site", "formation_energy_eV": {"rev-vdW-DF2": 0.45, "RPBE": 0.56, "BEEF-vdW": 0.47, "r²SCAN+rVV10": 0.56, "range": "0.11 eV, 22% of their mean size", "signs": "agree"}, "energy_over_that_at_4.1_Å_eV": {"rev-vdW-DF2": -0.76, "RPBE": -0.8, "BEEF-vdW": -0.82, "r²SCAN+rVV10": -0.75, "range": "0.07 eV, 9% of their mean size", "signs": "agree"}, "in_rev-vdW-DF2": {"move_off_the_site_Å": 0.61, "height_over_the_clean_face's_outermost_atoms_Å": 0.47, "nearest_neighbours_Å": {"Si": [2.68, 2.92, 2.95], "Nb": [2.84, 2.85, 3.2]}, "bader_charge_e": 1.02, "largest_move_of_a_film_atom_Å": 0.13, "it_and_its_neighbours_Å": "Sc 0.00 0.00 0.47; Si -0.93 -0.67 -1.94; Nb 1.48 -1.74 -1.21; Nb -2.23 1.25 -0.78; Si 0.22 2.30 -1.32; Si -0.88 -2.70 -0.35; Nb 2.68 1.24 -0.76"}}, {"site_under_the_outermost_atoms_Å": 0.4, "the_guest_lies": "in the site", "formation_energy_eV": {"rev-vdW-DF2": 0.12, "RPBE": 0.19, "BEEF-vdW": 0.12, "r²SCAN+rVV10": 0.12, "range": "0.07 eV, 51% of their mean size", "signs": "agree"}, "energy_over_that_at_4.1_Å_eV": {"rev-vdW-DF2": -1.09, "RPBE": -1.17, "BEEF-vdW": -1.17, "r²SCAN+rVV10": -1.19, "range": "0.10 eV, 9% of their mean size", "signs": "agree"}, "in_rev-vdW-DF2": {"move_off_the_site_Å": 0.52, "height_over_the_clean_face's_outermost_atoms_Å": 0.11, "nearest_neighbours_Å": {"Si": [2.77, 2.78, 3.05, 3.25], "Nb": [2.86, 3.05, 3.07]}, "bader_charge_e": 1.11, "largest_move_of_a_film_atom_Å": 0.13, "it_and_its_neighbours_Å": "Sc 0.00 0.00 0.11; Si 1.00 -1.03 -2.26; Si -0.13 1.86 -1.94; Nb 2.34 0.94 -1.24; Nb -2.58 0.92 -1.23; Si 1.07 2.86 0.02; Nb -1.41 -2.16 -1.57; Si 1.02 -3.00 -0.63"}}, {"site_under_the_outermost_atoms_Å": 1.9, "the_guest_lies": "in the site", "formation_energy_eV": {"rev-vdW-DF2": 1.45, "RPBE": 1.61, "BEEF-vdW": 1.5, "r²SCAN+rVV10": 1.53, "range": "0.16 eV, 11% of their mean size", "signs": "agree"}, "energy_over_that_at_4.1_Å_eV": {"rev-vdW-DF2": 0.24, "RPBE": 0.25, "BEEF-vdW": 0.21, "r²SCAN+rVV10": 0.22, "range": "0.04 eV, 17% of their mean size", "signs": "agree"}, "in_rev-vdW-DF2": {"move_off_the_site_Å": 0.05, "height_over_the_clean_face's_outermost_atoms_Å": -1.88, "nearest_neighbours_Å": {"Si": [2.69, 2.7, 2.75, 2.81, 2.83, 3.12, 3.25], "Nb": [2.72, 2.78, 2.8, 2.81, 2.98]}, "bader_charge_e": 1.19, "largest_move_of_a_film_atom_Å": 0.49, "it_and_its_neighbours_Å": "Sc 0.00 0.00 -1.88; Si -1.24 -1.92 -3.30; Si 1.24 1.19 0.21; Nb -1.23 2.06 -0.59; Si 0.11 -2.20 -0.24; Nb 1.22 -0.83 -4.24; Nb -2.46 -1.11 -1.12; Nb 2.47 -1.03 -1.05; Si 2.35 1.16 -2.90; Si -2.41 1.18 -2.81; Nb -0.03 2.30 -3.77; Si 1.15 -2.85 -2.40; Si 1.14 3.01 -1.46"}}, {"site_under_the_outermost_atoms_Å": 4.1, "the_guest_lies": "in the site", "formation_energy_eV": {"rev-vdW-DF2": 1.21, "RPBE": 1.36, "BEEF-vdW": 1.3, "r²SCAN+rVV10": 1.31, "range": "0.15 eV, 12% of their mean size", "signs": "agree"}, "in_rev-vdW-DF2": {"move_off_the_site_Å": 0.11, "height_over_the_clean_face's_outermost_atoms_Å": -4.04, "nearest_neighbours_Å": {"Si": [2.69, 2.69, 2.74, 2.78, 2.81, 3.18, 3.19, 3.23], "Nb": [2.8, 2.81, 2.82, 2.88, 2.89]}, "bader_charge_e": 1.24, "largest_move_of_a_film_atom_Å": 0.32, "it_and_its_neighbours_Å": "Sc 0.00 0.00 -4.04; Si 0.03 2.56 -3.21; Si 1.23 -1.90 -5.50; Si -0.08 -2.14 -2.32; Si 2.38 1.08 -4.98; Nb -1.25 -0.86 -6.39; Nb -0.03 0.31 -1.24; Si -2.45 1.03 -4.97; Nb 2.45 -1.15 -3.25; Nb -0.01 2.23 -5.86; Nb -2.52 -1.13 -3.20; Si 2.32 1.31 -2.29; Si -2.34 1.35 -2.33; Si -1.20 -2.96 -4.54"}}], "run_times": ["rev-vdW-DF2 single points on a crystal at several volumes in VASP, 3 runs (2 to 9 atoms): 395 to 774 s each on 16 vCPUs (AMD EPYC).", "RPBE single points on a crystal at several volumes in VASP, 3 runs (2 to 9 atoms): 23 to 153 s each on 16 vCPUs (AMD EPYC).", "BEEF-vdW single points on a crystal at several volumes in VASP, 3 runs (2 to 9 atoms): 395 to 795 s each on 16 vCPUs (AMD EPYC).", "r²SCAN+rVV10 single points on a crystal at several volumes in VASP, 3 runs (2 to 9 atoms): 231 to 637 s each on 16 vCPUs (AMD EPYC).", "a search with the learned potential PET-MAD, 5 runs (76 atoms): 61 to 98 s each on 16 vCPUs (AMD EPYC).", "rev-vdW-DF2 relaxation of a slab in VASP, with the learned potential PET-MAD choosing the steps, 6 runs (76 atoms): 697 to 1,732 s each on 16 vCPUs (AMD EPYC, Intel Xeon).", "rev-vdW-DF2 single point on a slab in VASP, with Bader's charges by critic2, 5 runs (76 atoms): 550 to 958 s each on 16 vCPUs (AMD EPYC, Intel Xeon).", "RPBE, BEEF-vdW and r²SCAN+rVV10 single points on a slab in VASP, 5 runs (76 atoms): 2,926 to 5,394 s each on 16 vCPUs (AMD EPYC, Intel Xeon).", "rev-vdW-DF2 test for spin in VASP, 5 runs (76 atoms): 903 to 1,245 s each on 16 vCPUs (AMD EPYC, Intel Xeon)."]}